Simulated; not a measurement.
{"formula": "Ag3NbTe4", "space_group": "P-43m", "property": "band gap", "method": {"name": "HSE06, without phonons or spin–orbit coupling, but for the values that name the coupling", "program": "dft", "known_error": "In our tests on nine compounds of Cu with an early transition metal, HSE06 was usually too wide, by 0.3 eV on average, and in two such oxides of Ag it was within 0.25."}, "notes": ["HSE06's band edges were sought on its k-mesh, at points where the ground state's bands lie at or near their edges, and where its own levels pointed to a narrower gap. So a place that symmetry doesn't fix is usually taken from those bands, and is only rough.", "The change that spin–orbit coupling makes to the gap is from HSE06 made self-consistent with it.", "Coordinates of k are in the reciprocal axes of the conventional cell."], "values": {"band_gap_eV": 1.64, "gap_type": "indirect", "valence_top_at": "R", "conduction_bottom_at": "X", "least_direct_gap_eV": 2.02, "least_direct_gap_at": "near k = (0.5, 0.5, 0.17)", "band_gap_with_spin_orbit_eV": 1.52, "least_direct_gap_with_spin_orbit_eV": 2.0}, "structure": {"cell": {"a": 6.336}, "sites": [["Ag", "3c", 0, 0.5, 0.5], ["Nb", "1b", 0.5, 0.5, 0.5], ["Te", "4e", 0.2533, 0.2533, 0.2533]], "relaxed_in": "r²SCAN+rVV10", "starting_structure": "a calculated one, made by putting other elements into a structure from the Materials Project or the Crystallography Open Database and relaxing it with the learned potential PET-OMat"}, "ground_state": {"method": "r²SCAN+rVV10", "program": "dft", "energy_above_hull_meV_per_atom": 9, "band_gap_eV": 1.18, "band_gap_with_spin_orbit_eV": 1.09, "magnetic_order": "none"}, "run_times": {"this_property": ["HSE06 single point with band energies, 2 runs (8 atoms, bands at 3 k-points): 18 s (3×3×3 k-mesh) and 35 s (54 k-points) on 16 vCPUs (AMD EPYC).", "HSE06+SOC single point with band energies (8 atoms, 3×3×3 k-mesh, bands at 3 k-points): 2.8 min on 16 vCPUs (AMD EPYC).", "Together these used 59 vCPU-minutes."]}}